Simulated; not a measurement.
{"formula": "LaZrCo10", "space_group": "Pmmm", "property": "electric field gradients and quadrupole couplings", "method": {"name": "r²SCAN", "program": "dft", "known_error": "In our tests on 74 crystals, none a known magnet or with a U, 83 quadrupole couplings lay typically 10% from the measured ones, but small ones can be far off, and in four salts with nearly degenerate d orbitals Fe's Mössbauer splittings were mostly 1.6 to 3 times too large."}, "notes": ["The gradients are for atoms at rest. Vzz is the tensor's principal value of largest size. A coupling is the size of eQVzz/h, for the isotope's tabulated quadrupole moment Q (Stone, IAEA, INDC(NDS)-0833, 2021). A site's number counts its element's sites in the structure's order.", "The gradients are those of the magnetic state, whose order, uneven filling of the orbitals or slight distortion can give a site a gradient or an asymmetry that the structure's symmetry forbids. Where it makes a site's atoms differ, the largest is given. An NQR line leaves out the hyperfine field of that order, which would split it.", "The remaining notes are on the crystal's structure and ground state.", "r²SCAN puts the magnetic metals Cr, Fe and Co too low in energy beside many of their compounds, so one that has been made can seem unstable, most of all where that element is among its competing phases.", "r²SCAN can give a metal moments that are too large, or that the real one lacks, and can choose the wrong order."], "caution": "Some of these results are doubtful; see the notes after them.", "structure": {"cell": {"a": 3.932, "b": 4.849, "c": 8.684}, "sites": [["La", "1a", 0, 0, 0], ["Zr", "1g", 0, 0.5, 0.5], ["Co", "1d", 0.5, 0, 0.5], ["Co", "1f", 0.5, 0.5, 0], ["Co", "2q", 0, 0, 0.3492], ["Co", "2r", 0, 0.5, 0.189], ["Co", "4v", 0.5, 0.2569, 0.2635]], "relaxed_in": "r²SCAN", "starting_structure": "a calculated one from the Alexandria database"}, "values": {"sites": {"La": {"Vzz_1e21_V_per_m2": 10.7, "asymmetry": 0.65, "isotope": "139La", "quadrupole_coupling_size_MHz": 53.4, "highest_NQR_line_MHz": 10.9}, "Zr": {"Vzz_1e21_V_per_m2": 11.0, "asymmetry": 0.04, "isotope": "91Zr", "quadrupole_coupling_size_MHz": 46.6, "highest_NQR_line_MHz": 14.0}, "Co1": {"Vzz_1e21_V_per_m2": 5.97, "asymmetry": 0.91, "Vzz_axis": "along b", "isotope": "59Co", "quadrupole_coupling_size_MHz": 60.6, "highest_NQR_line_MHz": 11.8}, "Co2": {"Vzz_1e21_V_per_m2": 3.72, "asymmetry": 0.48, "Vzz_axis": "along b", "isotope": "59Co", "quadrupole_coupling_size_MHz": 37.8, "highest_NQR_line_MHz": 7.9}, "Co3": {"Vzz_1e21_V_per_m2": 2.31, "asymmetry": 0.84, "Vzz_axis": "along c (towards a neighbouring Co)", "isotope": "59Co", "quadrupole_coupling_size_MHz": 23.5, "highest_NQR_line_MHz": 4.65}, "Co4": {"Vzz_1e21_V_per_m2": 1.08, "asymmetry": 0.14, "Vzz_axis": "along b", "isotope": "59Co", "quadrupole_coupling_size_MHz": 11.0, "highest_NQR_line_MHz": 2.35}, "Co5": {"Vzz_1e21_V_per_m2": 5.57, "asymmetry": 0.82, "Vzz_axis": "at 59° to its shortest bond (to Co)", "isotope": "59Co", "quadrupole_coupling_size_MHz": 56.5, "highest_NQR_line_MHz": 11.2}}}, "ground_state": {"method": "r²SCAN", "program": "dft", "energy_above_hull_meV_per_atom": 68, "magnetic_order": "ferromagnetic"}, "notes_on_the_results": {"notes": ["By Löwdin's projections, Co1's d orbitals hold 7.77 electrons, and dxy + dx²−y² − (dxz + dyz)/2 − dz² is −0.01, with z along the axis of Vzz; Co2's d orbitals hold 7.78 electrons, and dxy + dx²−y² − (dxz + dyz)/2 − dz² is −0.10, with z along the axis of Vzz; Co5's d orbitals hold 7.75 electrons, and dxy + dx²−y² − (dxz + dyz)/2 − dz² is −0.02, with z along the axis of Vzz. These counts move charge from anions to cations, so they compare only between sites with like neighbours, and to about 0.03 electron. A positive imbalance makes Vzz more positive, but uneven p orbitals, which aren't counted, often outweigh it.", "At La and Zr, a coarser mesh of k-points may change the gradient by up to a quarter, or by 0.04 × 10²¹ V/m² where it is small.", "Where the asymmetry is near 1, Vzz's sign and axis say little."]}, "run_times": {"this_property": ["r²SCAN single point with electric field gradients, 2 runs (12 atoms, spin-polarised): 65 s (504 k-points) and 66 s (1,188 k-points) on 16 vCPUs.", "r²SCAN single point (12 atoms, 504 k-points, spin-polarised): 65 s on 16 vCPUs (Intel Xeon).", "Together these used 52 vCPU-minutes."]}}